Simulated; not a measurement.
{"material": "amorphous C₆₅B₂₉N₆ at 2.743 g/cm³", "nominal_atomic_percent": {"B": 29.0, "C": 65.0, "N": 6.0}, "how_its_cells_were_made": "Learned potentials (NEPs) cooled 6 melts of about 100 atoms (starting temperature 4000 to 4500 K) at 8.9 to 39 K/ps, at the stated density. Of several coolings of each, the amorphous one of lowest energy was annealed by the learned potential PET-MAD. The amorphous ones were 6 from NEP89. VASP, in r²SCAN+rVV10 without spin, then relaxed each glass's atoms at 0 K. Springs hindered gas molecules from forming while it was hot. The density is an input. So fast a quench leaves far more dangling bonds than a real film has, and the composition may really crystallise or unmix.", "cell": "Number 6 of 6. One cell's values scatter about the glass's.", "atoms_in_the_cell": {"B": 30, "C": 67, "N": 6}, "structure": {"method": "A learned potential's quench, last relaxed in r²SCAN+rVV10 by our DFT code.", "cubic_cell_side_angstrom": 9.022, "positions_angstrom": {"B": [[4.21, 5.07, 3.05], [1.34, 6.47, 2.58], [4.55, 3.86, 8.27], [2.32, 0.29, 6.93], [2.17, 2.51, 8.92], [5.93, 0.16, 1.78], [6.44, 5.5, 7.69], [2.56, 4.54, 1.05], [2.33, 5.97, 4.56], [5.94, 4.55, 5.48], [4.13, 8.01, 8.45], [4.74, 0.54, 6.85], [6.12, 6.72, 2.63], [6.3, 2.48, 3.78], [3.53, 7.59, 3.69], [7.12, 8.54, 3.73], [8.91, 7.67, 6.85], [4.45, 5.78, 8.88], [0.09, 5.69, 0.13], [6.48, 0.61, 5.82], [4.4, 2.56, 2.18], [8.05, 8.31, 1.49], [4.34, 6.64, 6.39], [8.22, 1.39, 2.69], [0.36, 3.09, 1.48], [3.67, 2.23, 4.74], [2.22, 3.72, 7.13], [2.18, 4.1, 4.61], [1.55, 2.0, 3.42], [6.62, 1.76, 8.06]], "C": [[4.71, 4.07, 1.84], [4.29, 0.88, 4.21], [2.28, 6.05, 1.42], [6.51, 4.79, 4.12], [3.58, 0.51, 7.83], [6.87, 6.19, 3.97], [4.0, 4.46, 0.55], [1.21, 2.57, 7.71], [5.92, 6.31, 0.08], [7.04, 1.29, 1.65], [2.24, 0.7, 2.93], [0.42, 0.19, 4.8], [6.61, 8.44, 8.01], [4.32, 0.16, 1.71], [2.54, 8.42, 5.72], [7.97, 2.89, 6.95], [8.17, 2.15, 5.82], [4.48, 6.57, 2.69], [1.49, 6.38, 0.14], [3.62, 6.52, 7.75], [1.45, 5.1, 7.02], [3.58, 0.15, 3.14], [8.36, 5.99, 3.82], [0.28, 1.23, 5.79], [6.11, 3.99, 8.24], [6.28, 4.3, 1.71], [1.12, 7.94, 8.94], [6.56, 3.05, 7.24], [1.23, 1.38, 6.8], [0.07, 8.85, 2.37], [6.71, 6.83, 5.39], [5.7, 7.73, 8.68], [3.73, 3.51, 7.0], [5.87, 3.05, 5.95], [8.9, 3.3, 7.98], [6.37, 8.33, 5.06], [1.43, 0.03, 2.01], [6.83, 3.6, 0.51], [2.02, 8.54, 0.87], [8.14, 6.52, 6.07], [1.26, 5.24, 5.45], [3.41, 1.56, 8.91], [8.53, 0.11, 3.68], [8.98, 5.83, 5.04], [8.91, 5.96, 2.53], [6.8, 2.0, 5.17], [8.26, 3.12, 0.36], [1.38, 7.69, 7.42], [4.92, 2.01, 3.5], [7.94, 5.61, 7.25], [3.5, 8.15, 0.94], [7.11, 2.07, 0.45], [4.38, 2.85, 5.98], [3.55, 6.85, 1.6], [0.07, 4.88, 7.72], [8.18, 5.84, 1.34], [4.88, 8.95, 5.29], [1.51, 8.28, 4.74], [3.83, 7.76, 5.34], [6.6, 3.86, 3.13], [8.02, 8.28, 7.93], [6.64, 5.79, 1.38], [3.98, 1.5, 1.14], [2.11, 6.34, 7.74], [1.94, 7.24, 3.77], [8.66, 8.19, 0.08], [5.72, 5.94, 6.23]], "N": [[1.73, 3.41, 1.0], [2.28, 2.71, 4.38], [6.74, 8.1, 2.33], [0.26, 2.42, 2.73], [3.22, 4.94, 4.12], [6.19, 0.6, 7.33]]}}, "density": {"method": "It's an input.", "g_per_cm3": 2.74}, "pressure": {"method": "The static pressure at that density, in r²SCAN+rVV10 by our DFT code.", "known_error": "It was within 1.5 GPa of VASP's in 19 films. It depends on the quench, and isn't a prediction of a deposited film's stress.", "gpa": 8.6}, "thermal_conductivity": {"method": "Calculated by the harmonic theory of Allen and Feldman, in r²SCAN+rVV10 without spin, by our plane-wave PAW DFT code. That relaxed the cell's atoms again at its volume, to 0.003 eV/Å, and found its force constants by perturbation theory, at 500 eV and the k-point (¼, ¼, ¼). They were interpolated to 4×4×4 wavevectors, with the long-ranged forces of the Born charges. A mode's diffusivity sums its couplings to the others by the heat flux, and we gave that sum's delta function a Gaussian's standard deviation of 2.6 meV, which is four spacings of the lower half of the modes. The modes have Bose–Einstein statistics, and the structure is frozen at every temperature. Anharmonicity, the long free paths of sound waves, any electrons' heat and a film's interfaces are left out.", "known_error": "It failed its check, and can read far too low. For 17 films of silicon nitride, silicon and carbon at room temperature, it gave a median 0.7 of the measured value, and 0.4 to 1.0 for eight in ten. It told them apart no better than one constant does. Hydrogenated silicon came out at a third of the measured value, and a bulk diamond-like carbon at under a tenth. Three carbon films read 0.8 to 1.5 at room temperature, and 0.4 to 0.9 at 100 K.", "cautions": ["Some of these results are doubtful; see the notes after them."], "at_300_k_w_per_m_k": 2.0, "along_x_y_and_z_at_300_k_w_per_m_k": [2.3, 1.62, 2.07], "by_temperature_w_per_m_k": {"100 K": 0.439, "150 K": 0.847, "200 K": 1.27, "250 K": 1.66, "300 K": 2.0, "400 K": 2.49, "500 K": 2.82, "600 K": 3.03}, "notes_on_the_results": {"cautions": ["In this cell, halving or doubling the Gaussian changes the value at 100 K by 28%."]}}, "dielectric_response": {"method": "Perturbation theory in r²SCAN+rVV10 by our DFT code, on a shifted 2×2×2 mesh, with the ions' part from the harmonic modes at Γ. One soft mode can dominate that part in a cell.", "known_error": "These weren't checked against measurements, and defect levels in a quenched cell's gap can inflate them. In 16 cells the electronic constant was a median 7% above that of a method in VASP, and the static one 11%. In this cell, the program warned that the k-points may be too few for this response.", "electronic_dielectric_constant": 14.6, "static_dielectric_constant": 20.7, "mean_born_charges_e": {"B": 1.55, "C": -0.49, "N": -2.21}}, "run_times": ["r²SCAN+rVV10 relaxation, perturbation theory with a field and Allen–Feldman sums in our DFT code (103 atoms): 479 s on 16 vCPUs (AMD EPYC)."]}